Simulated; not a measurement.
{"formula": "AgBS2O8", "space_group": "P4/ncc", "property": "orbital make-up of the electronic states", "method": {"name": "r²SCAN, with Löwdin's projections of the states", "program": "our DFT code", "known_error": "In our tests on 61 crystals, our DFT code and VASP agreed within 0.05 eV on a centre and 1 point on a share nine times in ten, but another choice of orbitals often changes a share by 10 to 60% of itself, and typically moves a centre by 0.1 eV, or by 0.3 for an early metal's d and 0.7 for a metal's p."}, "notes": ["Our DFT code projects the states on free atoms' orbitals, made orthogonal by Löwdin's method, and our own script averages over energy, so counts and shares are approximate.", "A shell's centre is the mean energy of the middle 80% of its filled states, over all its element's atoms, and its marks are the means around their 10% and 90% points. Its count includes its share of the bonds, so a formally empty shell has one too.", "Energies are from the valence-band top, and states are counted down to −12 eV. A shell may have gaps between its marks, so its centre is a mean and needn't be a level. Weight in a distant band can pull a mark far out, and the centre too.", "The shares of the highest filled and the lowest empty state are means over any states that are degenerate with them. Those within 0.3 eV can differ, since a flatter band nearby can outweigh that state.", "The remaining notes are on the crystal's structure and ground state.", "r²SCAN puts Cu's and Ag's filled d levels too high, so such a compound's gap is typically 0.8 to 1.5 eV too narrow, and can close."], "caution": "Some of these results are doubtful; see the notes after them.", "values": {"filled_shells": {"Ag 4d": {"electrons_per_atom": 10.0, "centre_eV": -0.39, "lower_mark_eV": -1.5, "upper_mark_eV": -0.1}, "B 2p": {"electrons_per_atom": 1.1, "centre_eV": -8.39, "lower_mark_eV": -11.1, "upper_mark_eV": -3.7}, "S 3p": {"electrons_per_atom": 1.3, "centre_eV": -7.04, "lower_mark_eV": -10.2, "upper_mark_eV": -3.4}, "O 2p": {"electrons_per_atom": 4.8, "centre_eV": -3.67, "lower_mark_eV": -8.3, "upper_mark_eV": -1.2}}, "shares_within_0.3_eV_of_the_valence_band_top_percent": {"Ag 4d": 81, "O 2p": 17, "the rest": 1}, "shares_within_0.3_eV_of_the_conduction_band_bottom_percent": {"O 2p": 5, "S 3p": 2, "the rest": 93}, "shares_of_the_highest_filled_state_percent": {"Ag 4d": 77, "O 2p": 21, "the rest": 2}, "shares_of_the_lowest_empty_state_percent": {"O 2p": 3, "S 3p": 2, "the rest": 95}}, "structure": {"origin_choice": 2, "cell": {"a": 8.68, "c": 7.298}, "sites": [["Ag", "4c", 0.25, 0.25, 0.0749], ["B", "4b", 0.75, 0.25, 0], ["S", "8f", 0.0875, 0.9125, 0.25], ["O", "16g", 0.0616, 0.115, 0.8277], ["O", "16g", 0.1122, 0.7176, 0.8908]], "relaxed_in": "r²SCAN", "starting_structure": "a calculated one from the Open Quantum Materials Database"}, "ground_state": {"method": "r²SCAN", "program": "our DFT code", "energy_above_hull_meV_per_atom": 0, "magnetic_order": "none"}, "notes_on_the_results": {"notes": ["What a shell has below the lowest energy that is counted, as in the 2s bands of N, O and F, is left out, so its count can be short. That limit may run through a band here, so the marks and centres of B 2p and S 3p may depend on it.", "The rest of the states lies in shells that aren't named, such as most elements' outer s, or in no orbital, as between the atoms. At the conduction-band bottom it is so large that the named shells are a poor description. Most metals' empty p shells aren't projected on, so their neighbours' counts and shares take in part of that weight."]}, "run_times": {"this_property": ["Our DFT code, r²SCAN single point with density of states (48 atoms, 36 k-points, 392-point k-mesh for the density of states): 53 s on 16 vCPUs (AMD EPYC)."]}}